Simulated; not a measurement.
{"material": "amorphous In₅₅Zn₃₅Al₁₀ oxide", "nominal_atomic_percent": {"Al": 4.3, "In": 23.66, "O": 56.99, "Zn": 15.05}, "how_its_cells_were_made": "The learned potential PET-MAD-S 1.6 cooled 6 melts of about 100 atoms (starting temperature 3100 to 3500 K) at 67 to 78 K/ps, with its pressure corrected to DFT's, to 45% of their starting temperature, and then to 300 K in a few ps. VASP, in r²SCAN+rVV10 without spin, then relaxed each glass's atoms and volume at 0 K. Springs kept the hot anions from pairing. So fast a quench leaves more disorder than a real glass has, and the composition may really crystallise or unmix.", "cell": "Number 2 of 6. One cell's values scatter about the glass's.", "atoms_in_the_cell": {"Al": 5, "In": 23, "O": 57, "Zn": 15}, "structure": {"method": "A learned potential's quench, last relaxed in r²SCAN+rVV10 by our DFT code.", "cubic_cell_side_angstrom": 10.953, "positions_angstrom": {"Al": [[7.8, 0.07, 3.58], [7.0, 9.77, 5.81], [2.97, 1.76, 8.69], [0.25, 4.34, 2.25], [4.63, 0.6, 6.41]], "In": [[8.49, 5.29, 10.77], [1.31, 6.94, 6.16], [8.35, 0.62, 9.16], [0.24, 3.16, 10.57], [6.11, 4.91, 1.84], [10.21, 9.93, 1.98], [4.92, 2.11, 3.79], [0.34, 0.07, 10.18], [9.72, 9.09, 7.72], [4.43, 7.08, 5.67], [8.08, 1.82, 1.22], [4.31, 9.61, 3.38], [10.5, 5.74, 8.4], [1.98, 10.24, 5.68], [7.48, 6.62, 6.13], [1.58, 1.49, 3.06], [0.35, 7.76, 10.91], [1.53, 7.38, 3.11], [2.68, 5.7, 0.45], [2.93, 8.14, 8.81], [1.62, 3.03, 6.13], [6.97, 7.98, 2.86], [9.9, 0.95, 6.25]], "O": [[8.39, 8.58, 6.19], [8.22, 0.13, 5.29], [10.83, 9.86, 5.95], [2.17, 4.05, 10.29], [4.26, 1.69, 9.9], [1.62, 6.59, 9.69], [9.59, 6.97, 9.96], [0.1, 7.59, 7.71], [10.51, 2.94, 6.3], [8.27, 1.78, 7.51], [5.25, 2.13, 5.81], [2.78, 8.45, 6.68], [3.18, 0.52, 7.43], [4.81, 8.82, 9.68], [7.13, 3.58, 0.49], [10.39, 4.87, 0.78], [10.11, 4.63, 3.56], [6.4, 9.86, 4.07], [9.6, 4.11, 9.3], [4.3, 10.23, 1.33], [8.68, 9.3, 3.23], [1.14, 5.05, 7.1], [10.94, 7.16, 4.6], [6.0, 10.66, 7.0], [2.75, 6.3, 4.75], [9.93, 9.52, 10.89], [7.87, 9.48, 8.87], [6.3, 3.78, 8.49], [1.39, 1.67, 9.46], [3.51, 1.65, 2.37], [5.99, 8.19, 6.44], [6.84, 0.83, 10.64], [6.69, 1.35, 2.85], [1.1, 10.84, 1.47], [7.74, 6.16, 1.62], [4.74, 5.81, 0.56], [6.82, 8.66, 0.81], [2.58, 3.11, 4.36], [5.03, 4.17, 3.33], [9.19, 0.74, 2.58], [1.72, 9.4, 9.99], [1.01, 1.07, 5.04], [2.24, 9.24, 3.76], [9.65, 1.56, 10.69], [4.98, 7.6, 3.55], [1.77, 5.29, 2.36], [10.24, 0.03, 8.31], [0.63, 2.72, 1.75], [3.92, 0.06, 4.88], [5.71, 5.47, 6.34], [3.89, 6.33, 8.18], [7.93, 6.66, 4.16], [3.17, 3.2, 7.62], [2.31, 7.69, 1.17], [10.62, 7.72, 1.99], [6.99, 6.48, 9.64], [8.9, 5.27, 6.86]], "Zn": [[2.58, 4.91, 8.55], [3.21, 4.74, 3.65], [3.89, 1.2, 0.67], [9.43, 6.37, 2.94], [2.55, 9.59, 0.86], [5.99, 2.6, 9.95], [5.16, 3.66, 6.86], [6.01, 9.12, 8.23], [9.77, 8.7, 4.76], [5.68, 5.69, 8.51], [5.79, 10.16, 0.07], [8.25, 3.61, 7.87], [9.86, 4.48, 5.37], [8.25, 8.34, 10.43], [5.62, 7.34, 10.79]]}}, "density": {"method": "The volume that VASP's r²SCAN+rVV10 gave after the learned potential's quench.", "known_error": "It was 4% from the measured density (root mean square) in 45 oxide glasses and dense films.", "g_per_cm3": 5.9}, "thermal_conductivity": {"method": "Calculated by the harmonic theory of Allen and Feldman, in r²SCAN+rVV10 without spin, by our plane-wave PAW DFT code. That relaxed the cell's atoms again at its volume, to 0.003 eV/Å, and found its force constants by perturbation theory, at 500 eV and Γ. They were interpolated to 4×4×4 wavevectors, with the long-ranged forces of the Born charges. A mode's diffusivity sums its couplings to the others by the heat flux, and we gave that sum's delta function a Gaussian's standard deviation of 1 meV, which is four spacings of the lower half of the modes. The modes have Bose–Einstein statistics, and the structure is frozen at every temperature. Anharmonicity, the long free paths of sound waves, any electrons' heat and a film's interfaces are left out.", "known_error": "It usually reads low, and it failed its check on films. For about 55 bulk oxide glasses at room temperature, it gave a median 0.8 of the measured value, and 0.65 to 1.1 for eight in ten. About a quarter of those were measured as diffusivities, which we multiplied by our own heat capacities. For 19 oxide and nitride films the median was 0.8 too, but that range was 0.5 to 1.6, and it predicted the changes between one laboratory's films no better than assuming none. In–Zn and In–Ga–Zn oxides read 0.45 to 0.75, and no oxide of Hf or Zr could be checked. Other temperatures are nearly unchecked, and the cold values can be much lower still, as Si₃N₄'s was at 100 K.", "at_300_k_w_per_m_k": 0.727, "along_x_y_and_z_at_300_k_w_per_m_k": [0.745, 0.683, 0.754], "by_temperature_w_per_m_k": {"100 K": 0.428, "150 K": 0.55, "200 K": 0.633, "250 K": 0.689, "300 K": 0.727, "400 K": 0.773, "500 K": 0.797, "600 K": 0.812}}, "dielectric_response": {"method": "Perturbation theory in r²SCAN+rVV10 by our DFT code, on a shifted 2×2×2 mesh, with the ions' part from the harmonic modes at Γ. One soft mode can dominate that part in a cell.", "known_error": "These weren't themselves checked against measurements. In 356 oxide cells both constants were a median 2% above those of a method in VASP, whose static constant erred by about 25% against measured oxides. That one was 1.6 to 1.8 times too high for five of nine films with much La or Zr, and only 0.4 to 0.6 of the four highest measured constants, those of Nb₂O₅, SrTa₂O₆, LaLuO₃ and a bismuth borate.", "electronic_dielectric_constant": 4.19, "static_dielectric_constant": 14.5, "mean_born_charges_e": {"Al": 2.74, "In": 3.15, "O": -2.07, "Zn": 2.1}}, "run_times": ["r²SCAN+rVV10 relaxation, perturbation theory with a field and Allen–Feldman sums in our DFT code (100 atoms): 823 s on 16 vCPUs (Intel Xeon)."]}